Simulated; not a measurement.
{"formula": "YAsOSe2", "space_group": "P4/nmm", "property": "Seebeck coefficient against doping and temperature", "of": {"carriers": "electrons"}, "method": {"name": "Boltzmann equation at a constant relaxation time, on HSE06's bands with spin–orbit coupling, as our own script fitted them to its levels and r²SCAN's", "program": "The DFT code and BoltzTraP2 26.3.1", "known_error": "In our tests on five undoped semimetals at 300 K, it had the wrong sign in two, and missed the measured coefficients by 8 to 79 μV/K, while it gave another, Fe₂VAl, a false gap of about 1 eV. In later tests with the DFT code on ScAs and WSi₂, whose bands overlap by over 1 eV, it had the right signs, and missed their small coefficients by up to 7 μV/K. In our tests on 16 doped crystals with gaps under 1 eV in r²SCAN, it missed 66 measured coefficients by 20 μV/K in the median, and nine in ten by under 70."}, "notes": ["BoltzTraP2 interpolated the bands from 564 k-points that symmetry leaves distinct, and misses further points near the edges by about 13 meV.", "Each mass is that of one parabolic band with as many electrons and the same conductivity or Seebeck coefficient. Those are of the electrons alone, and count the undoped crystal's own among them.", "While one sign of carrier conducts, the coefficient depends on how the relaxation time changes with energy, and not on its length. The second set of values has scattering in proportion to the density of states, which in doped crystals missed measurements by more, nearly always falling short, and sometimes had the wrong sign.", "The highest power factor is sought among the dopings of 10¹⁷ to 10²¹ per cm³ that give the coefficient the carriers' own sign, and leave the Fermi level within 0.5 eV of the gap.", "Doping only moves the Fermi level in the static crystal's bands, which is crude at 10²¹ per cm³. Phonon drag and polarons are left out, and whether the crystal can be so doped or so heated isn't calculated."], "caution": "Some of these results are doubtful; see the notes after them.", "values": {"seebeck_coefficient_microvolt_per_K": null}, "structure": {"origin_choice": 2, "cell": {"a": 3.821, "c": 13.956}, "sites": [["Y", "2c", 0.25, 0.25, 0.0819], ["As", "2c", 0.25, 0.25, 0.6376], ["O", "2a", 0.75, 0.25, 0], ["Se", "2c", 0.25, 0.25, 0.3936], ["Se", "2c", 0.25, 0.25, 0.8069]], "relaxed_in": "r²SCAN+rVV10", "starting_structure": "a guess, made by putting other elements into a structure that a learned potential had relaxed, and scaling its cell"}, "ground_state": {"method": "r²SCAN+rVV10", "program": "dft", "energy_above_hull_meV_per_atom": 40, "magnetic_order": "none"}, "notes_on_the_results": {"notes": ["The interpolation misses further points near the edges by about 13 meV, which is more than our check allows. So the figures are only a guide, and aren't counted as this crystal's values.", "The bands are r²SCAN's, corrected by a fit to HSE06's own levels at 36 k-points. Near the edges the fit misses a point that is left out of it by about 3 meV, on average.", "The bands have a gap of 0.22 eV, against a gap of 0.12 eV in r²SCAN with spin–orbit coupling. HSE06 was made self-consistent on a thin k-mesh, which can widen a narrow gap by about 0.05 eV.", "Within 0.3 eV of their bottom, the conduction bands have minima at a point near k = (0.48, 0, 0.5) (4 valleys) and at a point near k = (0.48, 0, 0.06) (4 valleys, 0.22 eV higher). Here k is in the reciprocal axes of the conventional cell. Valleys with a barrier of under 15 meV between them count as one.", "The undoped crystal's own electrons and holes change the coefficient by 10 μV/K or more up to 10¹⁸ per cm³ at 300 K, up to 10¹⁹ at 600 K and up to 10²⁰ at 900 K, and the second set's often at heavier doping and lower temperature too. Those values, of which some even have their sign reversed, hang on the gap, and on giving electrons and holes the same relaxation time.", "The undoped values hang on the gap, and the coefficient above all on the assumption that electrons and holes have the same relaxation time. At 900 K the two sets disagree even in its sign, so the bands alone don't settle it.", "The values without an axis are for grains of all orientations side by side. It can conduct under 5% as well along c as it does at best, so the coefficient there is of little use, and a few carriers of the other sign can set it.", "The remaining notes are on the crystal's structure and ground state.", "In r²SCAN+rVV10, a gap as narrow as this crystal's is often half the real one, or less."]}, "run_times": {"this_property": ["r²SCAN single point, 2 runs (10 atoms): 10 s (50 k-points) and 14 s (196 k-points) on 4 vCPUs (AMD EPYC).", "r²SCAN single point with band energies, 6 runs (10 atoms, 128 k-points): from 13 s (bands at 25 k-points) to 23 s (bands at 87 k-points) on 4 vCPUs (AMD EPYC), summing to 98 s.", "r²SCAN+SOC single point with band energies, 8 runs (10 atoms, 128 k-points): from 15 s (bands at 88 k-points) to 55 s (bands at 87 k-points) on 16 vCPUs, summing to 4.1 min.", "Gaussian-process model of a hybrid's correction to the bands, 3 runs: 2 s each on 4 vCPUs (AMD EPYC), summing to 6 s.", "HSE06+SOC single point with band energies, 2 runs (10 atoms, 18 k-points, light settings): 66 s (bands at 12 k-points) and 2.2 min (bands at 18 k-points) on 16 vCPUs (Intel Xeon).", "BoltzTraP2, band interpolation and Boltzmann transport (10 atoms, 7 bands, 564 irreducible k-points): 11 s on 4 vCPUs (AMD EPYC).", "BoltzTraP2, band interpolation and search for valleys (10 atoms, 7 bands, 564 irreducible k-points): 10 s on 4 vCPUs (AMD EPYC).", "Together these used 2.1 vCPU-hours."]}}